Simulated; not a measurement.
{"formula": "LiH", "space_group": "Fm-3m", "property": "relaxed structure and ground state", "method": {"name": "r²SCAN+D4", "program": "dft", "in_general": "The crystal is relaxed with density functional theory in a plane-wave PAW code, using r²SCAN+D4, with spin. That is r²SCAN, a meta-GGA functional, with the D4 correction for dispersion forces. DFT starts from a learned potential's guess (PET-MAD or PET-OMat) where that lies near the starting structure, and from the starting structure too where the guess goes far. A few collinear magnetic orders are tried wherever a moment survives, and the relaxation keeps the starting symmetry unless such an order lowers it. All this is at 0 K, for perfectly ordered crystals, without zero-point energy, spin–orbit coupling or a Hubbard U. D4 adds an attraction between pairs of atoms, whose strength goes by their elements, their numbers of neighbours and their estimated charges, and a term for triples. For many elements the pairs' strength can change abruptly with the number of neighbours, which put steps of up to 40 meV per atom in the energies of their measured crystals as we scaled the cells. Such steps turned up with Be, Na, Mg, K, Ca, Cr, Mn, Fe, Co, Ni, Rb, Sr, Tc, Ru, Pd, In, Sn, Cs, Ba, Eu, Re, Os, Tl and Pb, though seldom with some of them. Smaller ones, of up to about 7 meV per atom, also turned up with some of the other elements, most often Mo and W."}, "values": {"volume_Å3_per_atom": 7.92, "density_g_per_cm3": 0.83, "formation_energy_eV_per_atom": -0.496, "band_gap_eV": 3.62, "least_direct_gap_eV": 3.62, "magnetic_order": "none"}, "structure": {"cell": {"a": 3.986}, "sites": [["Li", "4a", 0, 0, 0], ["H", "4b", 0.5, 0.5, 0.5]], "relaxed_in": "r²SCAN+D4", "starting_structure": "a measured one, of the deuterated compound, from the Crystallography Open Database", "before_relaxation": {"space_group": "Fm-3m", "cell": {"a": 4.074}, "sites": [["Li", "4a", 0, 0, 0], ["H", "4b", 0.5, 0.5, 0.5]]}}, "measured": ["Measured at an unlisted temperature: a = 4.074 Å (Wu et al., Acta Crystallographica B, 2007; COD 2102764). That crystal had deuterium in place of hydrogen. The relaxed volume is 6.3% smaller."], "notes_on_the_results": {"notes": ["Relaxed LiH: space group Fm-3m, 2 atoms in the primitive cell, 7.92 Å³ per atom, 0.83 g/cm³", "Neighbours: Li has 6 H at 1.99 Å [LiH₆ octahedron]. H has 6 Li at 1.99 Å. The shortest Li–Li distance is 2.82 Å.", "Formation energy: −0.496 eV per atom, from bcc Li (space group Im-3m) and H₂ molecules.", "Magnetism: no moments survive from a start with parallel spins.", "Band gap (r²SCAN+D4): 3.62 eV, direct, at X."]}, "run_times": {"this_calculation": ["r²SCAN+D4 single point, 2 runs (2 atoms): 1 s (8×8×8 k-mesh, spin-polarised) and 1 s (13×13×13 k-mesh) on 4 vCPUs (Intel Xeon).", "r²SCAN+D4 relaxation (2 atoms, 8×8×8 k-mesh, 4 steps): 2 s on 4 vCPUs (Intel Xeon).", "r²SCAN+D4 single point with band energies, 2 runs (2 atoms, 8×8×8 k-mesh): 1 s (bands at 133 k-points) and 1 s (bands at 12 k-points) on 4 vCPUs (Intel Xeon).", "Together these used 24 vCPU-seconds."]}}